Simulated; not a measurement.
{"formula": "LaYO3", "space_group": "Imma", "property": "elastic stiffness", "method": {"name": "r²SCAN, from the stresses under strains of about 1% with the atoms relaxed, at 0 K", "program": "dft", "known_error": "In our tests of r²SCAN on semiconductors and insulators without moments, the bulk modulus was typically 6% from the measured one (167 crystals), and the shear modulus 4%, mostly too high (57)."}, "notes": ["The constants are the independent ones, in Voigt's notation, with x along a and y in the plane of a and b.", "The first three moduli are a polycrystal's, as Hill's means of Reuss's and Voigt's bounds, and they give the sound speeds and the Debye temperature. The hydrostatic bulk modulus is a single crystal's, in the limit of zero pressure. The minimum conductivity is Cahill's estimate of what vibrations alone would carry in the same solid fully disordered, at high temperature, and isn't the crystal's.", "An elastically stable crystal can still have unstable vibrations.", "The remaining notes are on the crystal's structure and ground state.", "The gap in r²SCAN is typically 20 to 30% too narrow, by our tests."], "caution": "The crystal's structure or ground state is in some doubt; see the notes after the results.", "values": {"bulk_modulus_GPa": 136, "shear_modulus_GPa": 59.9, "young_modulus_GPa": 157, "poisson_ratio": 0.31, "elastically_stable": true, "elastic_constants_GPa": {"C11": 211, "C12": 72.6, "C13": 103, "C22": 188, "C23": 109, "C33": 292, "C44": 64.2, "C55": 45.1, "C66": 60.0}, "density_g_per_cm3": 5.92, "hydrostatic_bulk_modulus_GPa": 132, "bulk_modulus_bounds_GPa": [132, 140], "shear_modulus_bounds_GPa": [58.8, 61.0], "universal_anisotropy_index": 0.26, "bulk_over_shear_modulus": 2.27, "young_moduli_along_x_y_z_GPa": [167, 141, 208], "linear_compressibilities_along_x_y_z_per_TPa": [3.01, 3.54, 1.04], "longitudinal_sound_speed_km_per_s": 6.04, "transverse_sound_speed_km_per_s": 3.18, "mean_sound_speed_km_per_s": 3.56, "debye_temperature_K": 425, "minimum_lattice_thermal_conductivity_W_per_m_K": 1.1}, "structure": {"cell": {"a": 6.009, "b": 8.673, "c": 5.939}, "sites": [["La", "4e", 0, 0.25, 0.47], ["Y", "4a", 0, 0, 0], ["O", "4e", 0, 0.25, 0.8606], ["O", "8g", 0.25, 0.0808, 0.25]], "relaxed_in": "r²SCAN", "starting_structure": "a calculated one from the Alexandria database"}, "ground_state": {"method": "r²SCAN", "program": "dft", "energy_above_hull_meV_per_atom": 53, "magnetic_order": "none"}, "notes_on_the_results": {"notes": ["The remaining notes are on the crystal's structure and ground state.", "Another structure of this formula, one from the Materials Project in space group Pnma, lies 37 meV per atom below the crystal."]}, "run_times": {"this_property": ["r²SCAN relaxation in a fixed cell for the elastic constants, 6 runs (10 atoms, 5×5×5 k-mesh, 4 steps): 8 to 10 s each on 16 vCPUs (AMD EPYC), summing to 55 s.", "r²SCAN relaxation in a fixed cell for the elastic constants (10 atoms, 5×5×5 k-mesh, 1 step): 9 s on 4 vCPUs (AMD EPYC).", "Together these used 15 vCPU-minutes."]}}